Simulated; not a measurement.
{"formula": "Sr4Bi2O", "space_group": "I4/mmm", "property": "surface energy and band edges", "of": {"face": "(1 0 1)", "termination": "half a plane of SrO, with Sr at 0.80 Å beneath it as cut"}, "method": {"name": "r²SCAN+rVV10 on a slab, with HSE06 for the band edges that are marked so", "program": "dft", "known_error": "In our tests on ten faces, ionisation energies were on average 0.4 eV off in HSE06 and 0.8 in r²SCAN, and up to 1.1 and 1.7 too low (MgO), and seven faces' affinities 0.3 and 0.4 eV off on average, and up to 0.9 and 1.2; the surface energy is untested."}, "notes": ["The band edges are the crystal's own, and leave out the face's states in the gap.", "The cut leaves half of one plane on each side, and a face that ends in a whole plane can have very different values.", "The cut breaks 13.2 Sr–Bi (3.48 to 3.57 Å) and 4.4 Sr–O (2.50 to 2.91 Å) bonds per nm², for the two new faces together.", "The slab is bare and stoichiometric. A learned potential (PET-OMat) chose its cut and starting positions, from which r²SCAN+rVV10 relaxed it, with its middle held. A reconstruction may have been missed.", "The remaining notes are on the crystal's structure and ground state.", "Without spin–orbit coupling, the gap in r²SCAN+rVV10 of a compound of Pb, Bi or Po can be far wider than the real one, as it is in PbTe and Bi₂Te₃.", "With spin–orbit coupling a gap in r²SCAN+rVV10 is usually too narrow, so it needn't be nearer the real one than the gap without."], "values": {"surface_energy_J_per_m2": 0.78, "ionisation_energy_eV": 2.6, "electron_affinity_eV": 1.39, "ionisation_energy_hse06_eV": 2.65, "electron_affinity_hse06_eV": 1.23, "gap_at_face_eV": 0.85, "filled_surface_states_above_valence_top_eV": 0.15, "empty_surface_states_below_conduction_bottom_eV": 0.22, "tensile_surface_stress_averaged_over_directions_N_per_m": 0.0, "outer_atoms_move_out_from_slab_middle_A": {"Sr": 0.0, "O": -0.25}}, "structure": {"cell": {"a": 5, "c": 17.445}, "sites": [["Sr", "4c", 0, 0.5, 0], ["Sr", "4e", 0, 0, 0.1668], ["Bi", "4e", 0, 0, 0.361], ["O", "2a", 0, 0, 0]], "relaxed_in": "r²SCAN+rVV10", "starting_structure": "a calculated one from the Open Quantum Materials Database", "slab": {"atoms": 70, "thickness_A": 24.0, "surface_cell": {"a": 5.0, "b": 18.15, "gamma": 90.0}}}, "ground_state": {"method": "r²SCAN+rVV10", "program": "dft", "energy_above_hull_meV_per_atom": 0, "magnetic_order": "none"}, "notes_on_the_results": {"notes": ["The values leave out spin–orbit coupling, which takes the crystal's gap from 1.22 to 0.71 eV, and can move both band edges.", "Another cut of this face gives 0.78 J/m², as the mean of its two sides."]}, "run_times": {"this_property": ["The learned potential PET-OMat, first guess at the structure, which DFT may not use (7 atoms): 14 s on 4 vCPUs (AMD EPYC).", "The learned potential PET-OMat, screening and relaxations of candidate slabs, 3 runs (at most 128 atoms): from 59 s (1 face) to 4.4 min (14 faces) on 16 vCPUs (AMD EPYC), summing to 6.6 min.", "r²SCAN+rVV10 relaxation in a fixed cell, 8 runs (cell with vacuum): from 13 s (21 atoms, 16 k-points, 4 steps) to 2.2 min (84 atoms, 6 k-points, 6 steps) on 16 vCPUs (AMD EPYC), summing to 8.3 min.", "r²SCAN+rVV10 single point, 9 runs: from 8 s (7 atoms, 75 k-points) to 79 s (21 atoms, 36 k-points, cell with vacuum) on 4 vCPUs, summing to 5.0 min.", "r²SCAN+rVV10 single point, 10 runs: from 10 s (14 atoms, 81 k-points) to 79 s (70 atoms, 12 k-points, cell with vacuum) on 16 vCPUs (AMD EPYC), summing to 7.2 min.", "r²SCAN+rVV10 single point with band energies, 4 runs (cell with vacuum): from 18 s (21 atoms, 36 k-points, bands at 17 k-points) to 5.2 min (84 atoms, 9 k-points, bands at 14 k-points) on 16 vCPUs (AMD EPYC), summing to 9.4 min.", "r²SCAN+rVV10 single point with band energies, 2 runs (7 atoms, bands at 1 k-point): 7 s (75 k-points) and 8 s (64 k-points) on 4 vCPUs (AMD EPYC).", "HSE06 single point (7 atoms, 64 k-points): 12 s on 16 vCPUs (AMD EPYC).", "HSE06 single point, 3 runs (cell with vacuum): from 3.3 min (14 atoms, 16 k-points) to 1.8 h (42 atoms, 4 k-points) on 16 vCPUs (AMD EPYC), summing to 2.1 h.", "HSE06 single point (56 atoms, 4 k-points, cell with vacuum): 1.8 h on 32 vCPUs (AMD EPYC).", "Together these used 98 vCPU-hours.", "These runs were for 4 cuts of its faces together."]}}